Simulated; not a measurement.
{"formula": "C9H16O4", "space_group": "C2/c", "property": "spin–orbit splittings at the band edges", "method": {"name": "r²SCAN with spin–orbit coupling", "program": "dft", "known_error": "In our tests on 11 semiconductors with no atom heavier than tellurium, r²SCAN's split-off energies were typically 5% under the measured ones (in Carrier and Wei, arXiv:cond-mat/0403409), while its gaps are usually too narrow, and its spin splittings have had only one test against measurement (Sakano et al., arXiv:1205.3005)."}, "notes": ["The bands, and so the gap, were made self-consistent with spin–orbit coupling, with no atom moved.", "The crystal has an inversion, which with time reversal keeps every level twofold, so no band's spins are split.", "Coordinates of k are in the reciprocal axes of the conventional cell.", "The remaining notes are on the crystal's structure and ground state.", "In a crystal of molecules, the gap in r²SCAN+rVV10 was typically 35 to 45% narrower than by G₀W₀ in our tests."], "values": {"r²SCAN_gap_without_the_coupling_eV": 5.67, "r²SCAN_gap_with_the_coupling_eV": 5.67, "valence_top_at": "near k = (0, 0.5, 0)", "conduction_bottom_at": "near k = (0.87, 0.37, 0)", "valence_spin_splitting_meV": 0, "valence_spin_splitting_coefficient_α_eV_Å": 0, "conduction_spin_splitting_meV": 0, "conduction_spin_splitting_coefficient_α_eV_Å": 0}, "structure": {"cell": {"a": 22.566, "b": 4.595, "c": 9.306, "beta": 112.2}, "sites": [["C", "4e", 0, 0.1922, 0.25], ["C", "8f", 0.049, 0.0062, 0.2159], ["C", "8f", 0.0983, 0.1783, 0.1756], ["C", "8f", 0.1474, 0.0254, 0.6541], ["C", "8f", 0.1925, 0.108, 0.0898], ["H", "8f", 0.0246, 0.3366, 0.3487], ["H", "8f", 0.0239, 0.1428, 0.6198], ["H", "8f", 0.0737, 0.1339, 0.8161], ["H", "8f", 0.0746, 0.3046, 0.0694], ["H", "8f", 0.1223, 0.3362, 0.2674], ["H", "8f", 0.1237, 0.2023, 0.5734], ["H", "8f", 0.1756, 0.1356, 0.7621], ["H", "8f", 0.2296, 0.4659, 0.9429], ["O", "8f", 0.1817, 0.3382, 0.0166], ["O", "8f", 0.2435, 0.052, 0.6123]], "relaxed_in": "r²SCAN+rVV10", "starting_structure": "a measured one from the Crystallography Open Database"}, "ground_state": {"method": "r²SCAN+rVV10", "program": "dft", "energy_above_hull_meV_per_atom": 82, "magnetic_order": "none"}, "notes_on_the_results": {"notes": ["Without the coupling, neither edge is a threefold level that lies clear of the other bands, so no split-off energy is given.", "The remaining notes are on the crystal's structure and ground state.", "Its volume ends 7% smaller than in the measured structure from which it began. The calculation leaves out thermal and zero-point expansion."]}, "run_times": {"this_property": ["r²SCAN single point, 2 runs (58 atoms): 5 s (24 k-points) and 15 s (96 k-points) on 16 vCPUs (Intel Xeon).", "r²SCAN single point with band energies, 2 runs (58 atoms, 24 k-points): 10 s (bands at 17 k-points) and 17 s (bands at 76 k-points) on 16 vCPUs (Intel Xeon).", "r²SCAN+SOC single point with band energies (58 atoms, 24 k-points, with a search for the band edges over many further k-points): 37 s on 16 vCPUs (Intel Xeon).", "Together these used 22 vCPU-minutes."]}}